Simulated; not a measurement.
{"formula": "Au7In2SnBi2", "space_group": "C2/m", "property": "Mössbauer parameters", "of": {"nucleus": "197Au"}, "method": {"name": "r²SCAN", "program": "dft", "known_error": "Those of linear gold(I) were 11 to 38% too small, and those of square-planar gold(III) up to 1.9 mm/s off, most of all where the measured one is near zero."}, "notes": ["Spin–orbit coupling is left out, which can move the gradients at and beside Au, In, Sn and Bi. In our tests it moved some heavy elements' by next to nothing, and Bi's in Bi₂Se₃ by over half.", "The line was fitted to shifts from −1.47 to +2.45 mm/s, so one outside that range may be further off."], "caution": "Some of these results are doubtful; see the notes after them.", "values": {"sites": {"Au1": {"isomer_shift_mm_per_s": null, "quadrupole_splitting_mm_per_s": -0.58, "Vzz_1e21_V_per_m2": -5.16, "asymmetry": 0.6, "Vzz_axis": "at 90° to its shortest bond (to Sn)"}, "Au2": {"isomer_shift_mm_per_s": null, "quadrupole_splitting_mm_per_s": -1.13, "Vzz_1e21_V_per_m2": -10.5, "asymmetry": 0.33, "Vzz_axis": "towards a neighbouring In"}, "Au3": {"isomer_shift_mm_per_s": null, "quadrupole_splitting_mm_per_s": -0.67, "Vzz_1e21_V_per_m2": -6.01, "asymmetry": 0.59, "Vzz_axis": "at 42° to its shortest bond (to In)"}}}, "structure": {"cell": {"a": 6.016, "b": 5.858, "c": 15.856, "beta": 94.78}, "sites": [["Au", "2a", 0, 0, 0], ["Au", "4i", 0.1182, 0, 0.424], ["Au", "8j", 0.2109, 0.2489, 0.8609], ["In", "4i", 0.0668, 0, 0.2549], ["Sn", "2b", 0, 0.5, 0], ["Bi", "4i", 0.3846, 0, 0.5875]], "relaxed_in": "r²SCAN", "starting_structure": "a calculated one from the Alexandria database"}, "ground_state": {"method": "r²SCAN", "program": "dft", "energy_above_hull_meV_per_atom": 106, "magnetic_order": "none"}, "notes_on_the_results": {"notes": ["The parameters are for atoms at rest. Velocities are for the γ ray of 77.3 keV. The splitting has the sign of eQVzz, for the ground level's tabulated quadrupole moment Q of +547 mb (Stone, IAEA, INDC(NDS)-0833, 2021). A site's number counts its element's sites in the structure's order.", "At Au1 the isomer shift comes out as +1.00 mm/s.", "At Au1, a coarser mesh of k-points changes the quadrupole splitting by 0.10 mm/s.", "At Au2 the isomer shift comes out as +3.17 mm/s.", "At Au3 the isomer shift comes out as +1.71 mm/s.", "At Au3, a coarser mesh of k-points changes the quadrupole splitting by 0.05 mm/s.", "By Löwdin's projections in the DFT code, Au1's d orbitals hold 9.72 electrons, and dxy + dx²−y² − (dxz + dyz)/2 − dz² is −0.04, with z along the axis of Vzz; Au2's d orbitals hold 9.65 electrons, and dxy + dx²−y² − (dxz + dyz)/2 − dz² is +0.04, with z along the axis of Vzz; Au3's d orbitals hold 9.71 electrons, and dxy + dx²−y² − (dxz + dyz)/2 − dz² is +0.02, with z along the axis of Vzz. These counts move charge from anions to cations, so they compare only between sites with like neighbours, and to about 0.03 electron. A positive imbalance makes Vzz more positive, but uneven p orbitals, which aren't counted, often outweigh it.", "The isomer shift is against a source in Pt, from the density at the nucleus by a straight line that is fitted to the measured shifts of 12 sites. It misses those by nearly a fifth of their range, so the shift isn't given as a value."]}, "run_times": {"this_property": ["r²SCAN single point with electric field gradients (12 atoms, 726 k-points): 1.8 min on 16 vCPUs (Intel Xeon).", "r²SCAN single point with electric field gradients on a coarser k-mesh as a check (12 atoms, 384 k-points): 2.1 min on 4 vCPUs (Intel Xeon).", "r²SCAN single point (12 atoms, 392 k-points): 46 s on 16 vCPUs (Intel Xeon).", "Together these used 49 vCPU-minutes."]}}